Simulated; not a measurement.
{"formula": "Na3AlP2", "space_group": "Ibam", "property": "band gap under pressure", "method": {"name": "r²SCAN, from cells of slightly less and more volume with the shape and atoms relaxed, at 0 K", "program": "dft", "known_error": "In our tests of r²SCAN on nine mostly stiff crystals without moments, the gap's dE/d ln V was on average 1.0 eV from the measured one and its dE/dP 7 meV per GPa, though a soft crystal's error per GPa can be many times that."}, "notes": ["The remaining notes are on the crystal's structure and ground state.", "The gap in r²SCAN is typically 20 to 30% too narrow, by our tests."], "caution": "Some of these results are doubtful; see the notes after them.", "values": {"gap_slope_with_pressure_meV_per_GPa": 34.5, "gap_slope_with_log_volume_eV": -0.98, "least_direct_gap_slope_with_log_volume_eV": -4.48, "hydrostatic_bulk_modulus_GPa": 28.4}, "structure": {"cell": {"a": 6.758, "b": 13.198, "c": 6.003}, "sites": [["Na", "4a", 0, 0, 0.25], ["Na", "8j", 0.1881, 0.3091, 0], ["Al", "4b", 0.5, 0, 0.25], ["P", "8j", 0.1975, 0.6013, 0]], "relaxed_in": "r²SCAN", "starting_structure": "a measured one from the Crystallography Open Database"}, "ground_state": {"method": "r²SCAN", "program": "dft", "energy_above_hull_meV_per_atom": 0, "band_gap_eV": 1.87, "magnetic_order": "none"}, "notes_on_the_results": {"notes": ["With 2% less and more volume (steps of 0.02 in ln V), and the shape and atoms relaxed, the pressure changes by +0.58 and −0.56 GPa, which is a bulk modulus of 28.4 GPa. Each 1% of volume changes a by 0.57%, b by 0.13% and c by 0.30%.", "The r²SCAN gap changes by +19 meV when squeezed and by −20 meV when stretched, so dE/d ln V is −0.98 eV and dE/dP is 34.5 meV per GPa.", "The least direct gap changes by +87 meV when squeezed and by −92 meV when stretched, so its dE/d ln V is −4.48 eV and its dE/dP is 157.5 meV per GPa.", "A slope of under 1 eV in the volume is within the method's error, so even its sign is unsure."]}, "run_times": {"this_property": ["r²SCAN relaxation in a fixed cell, 8 runs (12 atoms, 147 k-points): from 7 s (2 steps) to 12 s (3 steps) on 16 vCPUs (AMD EPYC), summing to 73 s.", "r²SCAN single point with band energies, 3 runs (12 atoms, 32 k-points): from 12 s (bands at 50 k-points) to 16 s (bands at 49 k-points) on 4 vCPUs (AMD EPYC), summing to 40 s.", "Together these used 22 vCPU-minutes."]}}